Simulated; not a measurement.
{"formula": "MnFeCoSi", "space_group": "F-43m", "property": "magnetocrystalline anisotropy and orbital moments", "method": {"name": "r²SCAN with spin–orbit coupling, by second variation with a local stand-in for r²SCAN's exchange–correlation kernel in the spins' response", "program": "dft", "known_error": "We haven't tested its orbital moments against measurements."}, "notes": ["Orbital moments are means over a site's atoms, within atomic spheres, in second variation, and positive where parallel to the atom's spin.", "The finest k-mesh has 1,024 points, with 38 empty bands and a smearing of 0.1 eV.", "The remaining notes are on the crystal's structure and ground state.", "r²SCAN puts the magnetic metals Cr, Fe and Co too low in energy beside many of their compounds, so one that has been made can seem unstable, most of all where that element is among its competing phases.", "r²SCAN can give a metal moments that are too large, or that the real one lacks, and can choose the wrong order."], "structure": {"cell": {"a": 5.563}, "sites": [["Mn", "4a", 0, 0, 0], ["Fe", "4c", 0.25, 0.25, 0.25], ["Co", "4d", 0.75, 0.75, 0.75], ["Si", "4b", 0.5, 0.5, 0.5]], "relaxed_in": "r²SCAN", "starting_structure": "a calculated one from the Materials Cloud three-dimensional crystals database, as copied in the data set Massive Atomic Diversity"}, "values": {"anisotropy_constant_MJ_per_m3": null, "spin_magnetisation_T": 1.08, "orbital_moments_μB": {"spins along a": {"Mn": 0.011, "Fe": -0.015, "Co": 0.015}}}, "measured": ["Measured: saturation moment per atom 0.925 μB (quaternary Heusler, Y-type (LiMgPdSn)).", "Measured: saturation moment per atom 1.012 μB (5 K, SQUID magnetometry)."], "ground_state": {"method": "r²SCAN", "program": "dft", "energy_above_hull_meV_per_atom": 71, "magnetic_order": "ferromagnetic"}, "notes_on_the_results": {"notes": ["Spin–orbit coupling is added to the collinear state by second variation. In r²SCAN the spin moments within atomic spheres are Mn 2.82, Fe 0.38, Co 1.00, Si −0.05 μB.", "The crystal and its order are cubic, so to second order in the coupling no direction is favoured. The fourth-order constant that is left isn't calculated. In a metal it is usually some hundredths of a MJ/m³, but can be much more where an atom has a large orbital moment."]}, "run_times": {"this_property": ["r²SCAN single point with force-theorem magnetic anisotropy (4 atoms, 1,024 k-points, spin-polarised): 23 s on 4 vCPUs (AMD EPYC)."]}}